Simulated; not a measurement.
{"formula": "Cs2CrI4", "space_group": "I4/mmm", "property": "orbital make-up of the electronic states", "method": {"name": "r²SCAN+U+rVV10 (U = 1 eV on Cr), with Löwdin's projections of the states", "program": "our DFT code", "known_error": "In our tests on eleven compounds of Cr to Ni, VASP's U, which acts on other orbitals than our DFT code's, gave the d states 1 to 9 points more of the valence edge, in one made the lowest empty state another band's, and moved the d states' centre up by up to 0.4 eV and the anion's p down by up to 0.6 in the five where those were compared, while another choice of orbitals often changes a share by 10 to 60% of itself."}, "notes": ["Our DFT code projects the states on free atoms' orbitals, made orthogonal by Löwdin's method, and our own script averages over energy, so counts and shares are approximate.", "A shell's centre is the mean energy of the middle 80% of its filled states, over all its element's atoms, and its marks are the means around their 10% and 90% points. Its count includes its share of the bonds, so a formally empty shell has one too.", "Energies are from the Fermi level, and states are counted down to −17 eV. A shell may have gaps between its marks, so its centre is a mean and needn't be a level. Weight in a distant band can pull a mark far out, and the centre too.", "The U lowers the filled states of the shell that it acts on and raises the empty ones, so these figures depend on its size.", "Densities of states are of both spins, and are converged to about 5%, except beside narrow peaks and in dips. Those at the Fermi level are averaged over about 0.1 eV, so beside a steep edge they take in its tail.", "The empty d shell of Cs isn't projected on, though those of Ca, Sr and Ba are. So the other atoms' figures take in part of that weight, and can read up to about a fifth higher than they would beside one of those three.", "The rest of the states lies in shells that aren't named, such as most elements' outer s, or in no orbital, as between the atoms. Most metals' empty p shells aren't projected on, so their neighbours' counts and shares take in part of that weight.", "These states are calculated without spin–orbit coupling, which would split Cs 5p and I 5p.", "The remaining notes are on the crystal's structure and ground state.", "r²SCAN+U+rVV10 can choose the wrong magnetic order, or give one to a crystal that really has none."], "caution": "The crystal's structure or ground state is in some doubt; see the notes after the results.", "structure": {"cell": {"a": 5.771, "c": 18.418}, "sites": [["Cs", "4e", 0, 0, 0.3601], ["Cr", "2a", 0, 0, 0], ["I", "4c", 0, 0.5, 0], ["I", "4e", 0, 0, 0.1537]], "relaxed_in": "r²SCAN+U+rVV10 (U = 1 eV on Cr)", "starting_structure": "a calculated one from the Alexandria database"}, "values": {"filled_shells": {"Cs 5p": {"electrons_per_atom": 6.0, "centre_eV": -8.85, "lower_mark_eV": -8.9, "upper_mark_eV": -8.8}, "Cr 3d": {"electrons_per_atom": 4.7, "centre_eV": -2.45, "lower_mark_eV": -3.9, "upper_mark_eV": -1.1}, "I 5p": {"electrons_per_atom": 5.6, "centre_eV": -2.76, "lower_mark_eV": -4.2, "upper_mark_eV": -1.7}}, "states_at_the_fermi_level_per_eV_per_atom": 0.11, "mean_states_per_eV_per_atom_in_ranges_from_the_fermi_level": {"−1.5 to 0 eV": 0.097, "−0.3 to 0 eV": 0.1, "0 to 0.3 eV": 0.13, "0 to 1.5 eV": 0.095}, "shares_at_the_fermi_level_percent": {"Cr 3d": 57, "I 5p": 35, "the rest": 8}, "states_at_the_fermi_level_per_eV_per_atom_of_its_element": {"Cr 3d": 0.43, "I 5p": 0.067}}, "ground_state": {"method": "r²SCAN+U+rVV10", "program": "our DFT code", "energy_above_hull_meV_per_atom": 16, "magnetic_order": "ferromagnetic", "kind_of_order_is_decided_in_this_method": false}, "notes_on_the_results": {"notes": ["Within 1.5 eV of the Fermi level the density of states, per eV and atom and averaged over about 0.1 eV, is highest (0.62) at the lower end of that range. Within 1.5 eV of the Fermi level it is lowest (0.000) at the upper end of that range.", "The remaining notes are on the crystal's structure and ground state.", "The magnetic order is undecided, since the lowest states are too close to rank with confidence.", "The Cr ions lie on a symmetry axis and, by a rough count from the net moment, may have their d level partly filled, and no run started from a Jahn–Teller distortion that alternates from ion to ion. So r²SCAN+U+rVV10 could have missed a gap that needs such a distortion, or an order of the orbitals or charges.", "The electrons with a U may settle in several states, and this is the lowest that a search found in this cell.", "The crystal comes out as a metal with its U, which suits insulators: a U favours moments, and an order of charges or orbitals that would open a gap can be missed."]}, "run_times": {"this_property": ["Our DFT code, r²SCAN+U+rVV10 single point with density of states (7 atoms, 7×7×7 k-mesh, 12×12×12 k-mesh for the density of states, spin-polarised): 77 s on 16 vCPUs (Intel Xeon)."]}}